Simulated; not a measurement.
{"formula": "Pr3IrO7", "space_group": "Cmcm", "property": "magnetic ground state among collinear orders", "method": {"name": "r²SCAN", "program": "our DFT code", "known_error": "On insulators without a U in our tests, it told rightly whether a magnet has a net moment or is an antiferromagnet in 124 of 135, missed measured ordered moments by 0.4 μB on average, and gave an order to 9 of 22 that really have none. Its competing phases and elements may have used one too. Put on one zero, their energies agreed within 0.13 meV per atom in nine of ten, but about one magnetic run in fifty ended in another state."}, "notes": ["The moments are spins alone, and a site's is that within a sphere whose radius is about 0.4 of its atom's shortest bond. That holds only a third to three quarters of a 4d or 5d ion's spin.", "A label such as O3 counts that element's sites, in the structure's order.", "The values with spin–orbit coupling rest on a further run, with no atom moved and the spins started along c. All the others leave it out. That run, and the one without it on the same k-points, are VASP's in r²SCAN, since our DFT code can't add it with our PAW files that hold 4f electrons in the core. VASP's hold them there too.", "A real form can lie above another if it is made at high pressure or temperature. DFT can also misrank two forms, as r²SCAN puts rutile above anatase, and hcp Co above bcc.", "Pr is calculated as trivalent, with its 4f electrons held in the core, so their moment and levels are left out. Its PAW file is pslibrary's, regenerated with an added f projector that was set by agreement with VASP.", "Pr's filled 4f level can really lie above the anions' bands, and narrow the gap greatly.", "The ground state's values with spin–orbit coupling are our DFT code's without it, plus the changes that VASP finds in r²SCAN, since our DFT code can't add it with our PAW files that hold 4f electrons in the core.", "The magnetic orders were compared without spin–orbit coupling, which is strong on Ir, and can change which is lowest."], "caution": "Some of these results are doubtful; see the notes after them.", "values": {"magnetic_order_without_4f_moments": "antiferromagnetic", "kind_of_order_is_decided_in_this_method": true, "net_moment_without_4f_moments_μB_per_formula_unit": 0.0, "site_moments_without_4f_moments_μB": {"Ir": [0.83, -0.83], "O3": [0.13, -0.13]}, "with_spin_orbit": {"sizes_of_spin_moments_without_4f_moments_μB": {"Ir": 0.75}}, "without_it_on_the_same_k_points": {"sizes_of_spin_moments_without_4f_moments_μB": {"Ir": 0.84}}, "list_of_orders": [{"order": "the ground state's order (spins opposed in all of the Ir–Ir pairs at 3.79 Å and half at 6.69 Å)", "energy_meV_per_magnetic_atom": -14.3}, {"order": "spins opposed in all of the Ir–Ir pairs at 3.79 Å and all at 6.69 Å", "energy_meV_per_magnetic_atom": -12.7}, {"order": "spins opposed in all of the Ir–Ir pairs at 3.79 Å and none at 6.69 Å", "energy_meV_per_magnetic_atom": -11.1}, {"order": "spins opposed in half of the Ir–Ir pairs at 3.79 Å and half at 6.69 Å", "energy_meV_per_magnetic_atom": -10.5}, {"order": "parallel spins", "energy_meV_per_magnetic_atom": 0}]}, "structure": {"cell": {"a": 11.129, "b": 7.445, "c": 7.567}, "sites": [["Pr", "4a", 0, 0, 0], ["Pr", "8g", 0.2204, 0.3112, 0.25], ["Ir", "4b", 0, 0.5, 0], ["O", "4c", 0, 0.4098, 0.25], ["O", "8g", 0.131, 0.0278, 0.25], ["O", "16h", 0.1254, 0.3184, 0.541]], "relaxed_in": "r²SCAN", "starting_structure": "a calculated one from the Materials Project"}, "ground_state": {"method": "r²SCAN", "program": "our DFT code", "energy_above_hull_meV_per_atom": 6}, "notes_on_the_results": {"notes": ["By their coarse meshes of k-points, the list's energies can be several meV off.", "The crystal lies 6 meV per atom above another structure of this formula, one built by analogy with a form of Pr₃MoO₇, in space group P2_12_12_1.", "Spins are opposed in all of the Ir–Ir pairs at 3.78 Å. The spins form alternating (112) layers, 3.2 Å apart. The pairs that O bridges at over 140° are Ir–O–Ir at 3.78 Å (141°), all opposed.", "This is the lowest state found from ten collinear starts. The list's distances and energies, per Ir, are from rougher runs with fewer k-points, on the structure relaxed from parallel spins. With the two compared states relaxed and with the full k-points, this state lies 15.9 meV per Ir below parallel spins. The list leaves out further states, from −9.1 up.", "The ground state's band edges weren't searched for again with spin–orbit coupling, so its gap with that may be too wide.", "Without a U, the gap in r²SCAN of a compound with moments on an open d shell can be several times too narrow.", "By the formula's charges, its Ir has four 5d electrons, and in an octahedron spin–orbit coupling usually leaves such an ion with no moment (J = 0). So the real crystal may well have no moments on Ir, and no order of them. In our tests K₂OsBr₆ and Ba₂YIrO₆ kept their moments even with the coupling, though both are really non-magnetic (Warzanowski et al., doi:10.1103/PhysRevB.108.125120, 2023; and Hammerath et al., arXiv:1707.06027, 2017)."]}}